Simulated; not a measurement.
{"formula": "HgGa2Te4", "space_group": "I-4", "property": "Raman spectrum", "method": {"name": "harmonic modes at Γ, from force constants by displacements in r²SCAN+rVV10, and Born charges and Raman tensors by perturbation theory in r²SCAN, with Placzek's formula for a powder's areas at 532 nm and 300 K, off resonance", "program": "The DFT code, with our own scripts for the modes, their symmetries and their areas", "known_error": "In our tests on 40 insulators, half of 110 measured Raman lines were met within 1.4%, and nine in ten within 7%; the line of largest area was the one that is measured strongest in 8 of 10 crystals (whose spectra we took from memory), and no efficiency was set against a measured one."}, "notes": ["Strongest means of largest area. Widths aren't calculated, and a narrow line may stand taller.", "Only a few kinds of bond are examined in naming a mode's motion, so it may also stretch others.", "Stability away from Γ wasn't calculated.", "The values leave out spin–orbit coupling.", "The remaining notes are on the crystal's structure and ground state.", "Without spin–orbit coupling, a narrow gap in r²SCAN+rVV10 of a compound of Sb, Te, Hg or Tl can be too wide as well as too narrow.", "With spin–orbit coupling a gap in r²SCAN+rVV10 is usually too narrow, so it needn't be nearer the real one than the gap without."], "caution": "Some of these results are doubtful; see the notes after them.", "values": {"lines_allowed_by_symmetry": 13, "strongest_line_cm-1": 104, "strongest_line_percent_of_area": 62, "strongest_line_efficiency_1e-9_per_cm_per_sr": 15000, "total_efficiency_1e-9_per_cm_per_sr": 23000, "lines": [{"frequency_cm-1": 42, "symmetry": "E", "area_percent_of_strongest": null, "kinetic_energy_and_motion": "Hg 46%, Te 45%"}, {"frequency_cm-1": 49, "symmetry": "B", "area_percent_of_strongest": null, "kinetic_energy_and_motion": "Hg 54%, Te 30%, Ga 16%"}, {"frequency_cm-1": 73, "symmetry": "E", "area_percent_of_strongest": 30, "kinetic_energy_and_motion": "Te 65%, Ga 32%"}, {"frequency_cm-1": 92, "symmetry": "B", "area_percent_of_strongest": 4, "kinetic_energy_and_motion": "Te 75%, Ga 25%"}, {"frequency_cm-1": 104, "symmetry": "A", "area_percent_of_strongest": 100, "kinetic_energy_and_motion": "Te 100%"}, {"frequency_cm-1": 122, "symmetry": "E", "area_percent_of_strongest": 10, "kinetic_energy_and_motion": "Te 71%, Hg 27%"}, {"frequency_cm-1": 130, "symmetry": "A", "area_percent_of_strongest": "<1", "kinetic_energy_and_motion": "Te 100%"}, {"frequency_cm-1": 138, "symmetry": "B", "area_percent_of_strongest": 2, "kinetic_energy_and_motion": "Te 72%, Hg 22%"}, {"frequency_cm-1": 141, "symmetry": "A", "area_percent_of_strongest": 4, "kinetic_energy_and_motion": "Te 100%"}, {"frequency_cm-1": 174, "symmetry": "B", "area_percent_of_strongest": 2, "kinetic_energy_and_motion": "Ga 64%, Te 35%; stretches Ga–Te"}, {"frequency_cm-1": 194, "symmetry": "E", "area_percent_of_strongest": 5, "kinetic_energy_and_motion": "Ga 65%, Te 35%; stretches Ga–Te"}, {"frequency_cm-1": 207, "symmetry": "E", "area_percent_of_strongest": 2, "kinetic_energy_and_motion": "Ga 76%, Te 24%; stretches Ga–Te"}, {"frequency_cm-1": 219, "symmetry": "B", "area_percent_of_strongest": "<1", "kinetic_energy_and_motion": "Ga 72%, Te 28%; stretches Ga–Te"}], "optical_modes_by_where_symmetry_allows_them": {"Raman": "3A", "Raman and infrared": "5B + 5E"}, "mean_electronic_permittivity": 10.01}, "structure": {"cell": {"a": 6.147, "c": 11.787}, "sites": [["Hg", "2a", 0, 0, 0], ["Ga", "2b", 0, 0, 0.5], ["Ga", "2c", 0, 0.5, 0.25], ["Te", "8g", 0.2223, 0.2491, 0.6392]], "relaxed_in": "r²SCAN+rVV10", "starting_structure": "a calculated one from the Materials Project"}, "ground_state": {"method": "r²SCAN+rVV10", "program": "dft", "energy_above_hull_meV_per_atom": 0, "magnetic_order": "none"}, "notes_on_the_results": {"notes": ["Its lines under 50 cm⁻¹ aren't counted among the strongest, in the shares or in the efficiencies. They lie close to the laser's own line, and their areas go nearly as the inverse square of an unsure frequency. As calculated, and in percent of the strongest line above 50 cm⁻¹, those areas are 56 at 42 and 13 at 49 cm⁻¹.", "In the vibration at 104 cm⁻¹, with the largest move of an atom taken as 0.1 Å, the first-order changes of length include +0.03 to +0.05 Å for Ga–Te (2.63 to 2.64 Å long) and +0.04 Å for Hg–Te (2.83 Å long).", "For the three strongest lines above 50 cm⁻¹, the sites with at least 15% of the kinetic energy are: Te (100%) in the A line at 104 cm⁻¹; Te (65%) and Ga1 (23%) in the E line at 73 cm⁻¹; Te (71%) and Hg (27%) in the E line at 122 cm⁻¹. An element's sites are numbered in the structure's order.", "With a least direct gap of only 1.15 eV in r²SCAN+rVV10, the Raman strengths are rough, and in our test a gap of 1.2 eV gave ZnO the wrong strongest line. They grow fast as a gap narrows, so any error in the gap shows in them, and a laser of 2.33 eV that is near the real gap, or above it, gives other strengths, by resonance.", "Polar modes are given at their transverse frequencies, with only the Raman area that is scattered within about 15 cm⁻¹ of those. Their longitudinal and oblique waves scatter at other frequencies, up to 225 cm⁻¹, and are left out of the lines, the total and the shares."]}, "run_times": {"this_property": ["r²SCAN+rVV10 finite-difference Γ-point phonons with their ground state (7 atoms, 5×5×5 k-mesh): 6 s on one H100 GPU.", "r²SCAN DFPT permittivity and Born charges with their ground state (7 atoms, 5×5×5 k-mesh, 7×7×7 k-mesh for the density and further k-points of its own for the field's response): 52 s on 16 vCPUs (AMD EPYC).", "r²SCAN DFPT Raman tensors and χ⁽²⁾ with their ground state (7 atoms, 4×4×4 k-mesh, 9×9×9 k-mesh for the density and further k-points of its own for the field's response): 17 min on 16 vCPUs (Intel Xeon).", "Together these used 4.7 vCPU-hours and 6 s of an H100."]}}